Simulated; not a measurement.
{"property": "core-level binding energies and their shifts (XPS)", "surface": "α-cristobalite SiO₂(101) with 4.9 single silanols per nm²", "species": "What this step leaves on the surface.", "step": "Co-reactant's ligand exchange, on α-cristobalite SiO₂(101) with 4.9 single silanols per nm²: first VOCl₃ binds at O–H and loses Cl as HCl; and in this step H₂O replaces the grafted group's Cl with OH, releasing HCl", "equation": "O–VOCl₂* + H₂O → O–VOCl(OH)* + HCl", "notation": "A star marks what is bound to the surface. The atoms before a grafted atom count the surface's hydrogens that its ligands have taken, and it may be bonded to more.", "molecules": ["VOCl₃, trichlorooxovanadium", "H₂O, water", "HCl, hydrogen chloride"], "structure_from": "r²SCAN+rVV10 in our DFT code relaxed it, after a search with a learned potential. In that functional the step's energy is +0.03 eV, where a negative one is downhill. That doesn't show that the step occurs, and the product may have lower forms.", "series": ["Core levels after a step on α-cristobalite SiO₂(101) with 4.9 single silanols per nm²: first MOCl₃ binds at O–H and loses Cl as HCl; and in this step H₂O replaces the grafted group's Cl with OH, releasing HCl, changing the central atom M", "Core levels after a step on α-cristobalite SiO₂(101) with 4.9 single silanols per nm²: first VOL₃ binds at O–H and loses L as HL; and in this step H₂O replaces the grafted group's L with OH, releasing HL, changing the ligand L", "Core levels after a step on α-cristobalite SiO₂(101) with 4.9 single silanols per nm²: first a precursor of V binds at O–H and loses Cl as HCl; and in this step H₂O replaces the grafted group's Cl with OH, releasing HCl, changing the rest of the precursor", "Core levels after a step on α-cristobalite SiO₂(101) with 4.9 single silanols per nm²: first VOCl₃ binds at O–H and loses Cl as HCl; and in this step HY replaces the grafted group's Cl with Y, releasing HCl, changing the molecule HY"], "slab": "The slab was cut from the bulk crystal, with two sheets of tetrahedra. Its lowest layers are held at the bulk's places, and their cut bonds are capped with H. Its top was annealed with the learned potential PET-MAD-S 1.6, and r²SCAN+rVV10 then chose among several forms. Here its cell has 66 O, 32 Si, 16 H, V and Cl in all, on 1.63 nm², which makes 0.61 of the added species per nm².", "definition": "A binding energy is the energy that takes one electron out of that atom's core shell, with the other electrons relaxed and the nuclei held, as in the main line of an X-ray photoelectron spectrum (XPS). It counts from the clean face's vacuum level, with the substrate's own lines held where they are on the clean face, as spectra are aligned in practice. A measured spectrum counts from the sample's Fermi level, and so lies several eV lower, so it's the distances between the lines here, the substrate's included, that compare with one. A shift is this line less the other, so that a positive one is a higher binding energy. Its initial-state part is the change in the depth of the shell's Kohn–Sham level without a hole, and its final-state part is the rest, which is negative where the hole is better screened. Satellites, multiplets and vibrations are left out.", "method": "Plane-wave PAW DFT in VASP 6.6.1, in r²SCAN, HSE06 and PBEsol, all on that one structure, with a cutoff of 450 eV, real-space projectors, Gaussian smearing of 0.05 eV, the Γ point, and the Coulomb kernel cut off across the vacuum. The PAW files are O, Si_GW, H, V_sv and Cl_GW. Each energy is the difference of two self-consistent total energies, with and without the hole (ΔSCF). The hole is spherical and has no spin, and the rest of the core is frozen. The runs have no spin. The electron leaves the slab. Our own classical correction turns the thin slab, with a hole in every cell, into a thick solid with one hole. It treats the hole as a charge in a layered dielectric (after Komsa and Pasquarello, Phys. Rev. Lett. 110, 095505, 2013), whose permittivity is the slab's own answer to a field in r²SCAN. With a hole the bands' fillings are held, with few or no empty bands, so VASP's warnings of too few bands and of their order are expected. The energy is minimised until a step gains under 3 meV, or for at most 16 steps (twice, if those still gain over 30), in PBEsol from the ground state's orbitals, and then in each other functional from the last one's. That aims at the state which grows out of the ground state, though where the hole pulls an empty level down, electrons can drift into it. Charges are Bader's, from critic2, and count the hole's own. They're only a rough guide to a shift, since a hole makes its atom's basin swell, and the border between two atoms of one element moves easily. So a species' gain of Bader electrons overstates what the hole draws from the slab, most of all where its atom is bonded to the surface. A bond here is a distance within about 0.4 Å of the sum of two covalent radii.", "scale": "The calculation gives only differences, so each functional is made to match one measured line of each element, which no shift depends on: V 2p3/2 at 512.1 eV from the Fermi level in vanadium (as given by the X-Ray Data Booklet), with HSE06 made to match r²SCAN on VOCl3 gas instead; Cl 2p3/2 at 207.39 eV in HCl gas (as given by Beach, 1985); O 1s at 539.9 eV in H2O gas (as given by Ozaki et al., 2016); Si 2p3/2 at 107.1 eV in SiH4 gas (our estimate from the 107.3 eV that Ozaki et al., 2016 give for Si 2p, which we take for the doublet's centre). ", "known_errors": "Our lab check was on OH, water and small molecules on oxides, half of them on TiO₂. r²SCAN missed 14 measured shifts between two lines of one element in one sample by 0.30 eV on average, or 11% of their mean size (HSE06 by 0.31 eV and PBEsol by 0.29 eV), and by 1.1 at most, and had the right sign in 14 of the 14 of 0.2 eV or more. It missed 4 distances between lines of unlike elements by 0.34 eV on average, or 0.16% (HSE06 by 0.26 eV and PBEsol by 0.53 eV), and by 0.5 at most. That met our own marks. It had no case like this one, with such a species on this sort of substrate, so these values' errors may be larger. A transition metal's own line in a compound is less sure: r²SCAN missed 6 measured shifts of Ti, Cr, Fe and Co between gases by 0.45 eV on average, or 18% (HSE06 by 0.30 eV). The scale of V is set in a metallic crystal, and carries over to other materials less well. On such scales r²SCAN's binding energies of gases were off from measurements by -0.1 to +0.1 eV for Sn, -1.2 to -0.3 eV for Ti, -1.1 to -0.3 eV for Cr, +0.3 to +0.4 eV for Fe and +0.2 to +0.9 eV for Co (at most 0.3%), and no other element was tested. A distance between such a line and another element's has that error too, and shifts between like compounds should be surer. On the molecules by which we chose the PAW files, r²SCAN's shifts differed on average from those of all-electron PySCF, whose whole core relaxes, by 0.21 eV for V (5%; 2 molecules; 0.01 eV in the final-state part alone), 0.09 eV for Cl (3%; 7 molecules; 0.03 eV in the final-state part alone), 0.03 eV for O (2%; 8 molecules; 0.05 eV in the final-state part alone) and 0.18 eV for Si (7%; 6 molecules; 0.11 eV in the final-state part alone). In tests on a few insulators and semiconductors, a line moved by 0.03 eV on average and 0.16 at most with the holes twice as far apart, at the same coverage (21 holes, in PBEsol); by 0.03 eV on average and 0.10 at most with a thicker slab (9 holes, in PBEsol); by 0.01 eV on average and 0.08 at most with a finer k-mesh (15 holes, in PBEsol); by 0.03 eV on average and 0.13 at most with a cutoff of 600 eV and exact projectors (9 holes, in r²SCAN). Between our thin slabs of one compound, the distance of the substrate's own lines from each other varies by up to about 0.4 eV (0.7 in SrTiO₃). No shift of a surface species from a free molecule was checked against measurements, and such a one also has the error of the face's vacuum level. The lines are for this coverage, and include the field of the species in the other cells. In three PBEsol tests outside metals, a quarter of the coverage moved a line by 0.14 to 0.37 eV, or 14 to 27% of the species' change to the vacuum level. A line also depends on its structure: bonds 0.02 Å shorter moved one molecule's Hf 4f by 0.22 eV.", "substrate": {"about": "Its own lines are of a hole on one atom near the clean slab's middle, which is only 4 Å under its outermost atoms, moved by their initial-state shifts to the mean of that element's atoms there.", "binding_energy_eV": {"Si 2p3/2": {"r²SCAN": 108.64, "HSE06": 108.69, "PBEsol": 108.4}, "O 1s": {"r²SCAN": 537.97, "HSE06": 537.95, "PBEsol": 537.94}}, "electronic_permittivity_in_the_slab's_middle_in_r²SCAN": 2.2, "change_of_the_vacuum_level_from_the_clean_face's_in_r²SCAN_eV": 0.22}, "lines": [{"line": "V 2p3/2", "atom": "V1", "which_is": "V in ClHO2V, bonded to 2 O and Cl, and to O of the surface", "atoms_like_it_with_itself": 1, "bond_lengths_ang": {"O": [1.57, 1.76], "Cl": [2.16], "surface O": [1.75]}, "height_over_the_clean_face's_outermost_heavy_atom_ang": 1.5, "rerun": "So r²SCAN and HSE06 were run again from r²SCAN's own ground state, which stops sooner, with less of that transfer, and those are the values here. Where a transfer is real, the first value may be the better one. PBEsol's correction for the images takes the new dipole too. At first r²SCAN gave 523.40 eV.", "doubt": "Its energy was slow to settle, probably as electrons drifted into a level that the hole pulls down. So every functional's value may include some or all of that transfer, and a measured line may be split, or lie higher. ", "binding_energy_eV": {"r²SCAN": 523.49, "HSE06": 523.66, "PBEsol": 522.93}, "shifts": [{"from": "free VOCl3's V bonded to O and 3 Cl", "eV": {"r²SCAN": -0.94, "HSE06": -0.77, "PBEsol": -0.99}, "initial-state_part_in_r²SCAN_eV": -0.4, "final-state_part_in_r²SCAN_eV": -0.54}], "in_r²SCAN": {"bader_charge_without_and_with_the_hole_e": [2.14, 1.85], "species'_gain_of_bader_electrons_with_the_hole": 0.42, "correction_for_the_hole's_images_already_included_eV": 2.2}}, {"line": "Cl 2p3/2", "atom": "Cl2", "which_is": "Cl in ClHO2V, bonded to V", "atoms_like_it_with_itself": 1, "bond_lengths_ang": {"V": [2.16]}, "height_over_the_clean_face's_outermost_heavy_atom_ang": 3.2, "binding_energy_eV": {"r²SCAN": 205.1, "HSE06": 205.18, "PBEsol": 205.08}, "shifts": [{"from": "free VOCl3's Cl bonded to V", "eV": {"r²SCAN": -1.13, "HSE06": -1.08, "PBEsol": -1.16}, "initial-state_part_in_r²SCAN_eV": -0.67, "final-state_part_in_r²SCAN_eV": -0.46}], "in_r²SCAN": {"bader_charge_without_and_with_the_hole_e": [-0.49, 0.14], "species'_gain_of_bader_electrons_with_the_hole": 0.19, "correction_for_the_hole's_images_already_included_eV": 2.31}}, {"line": "O 1s", "atom": "O3", "which_is": "O in ClHO2V, bonded to H and V", "atoms_like_it_with_itself": 1, "bond_lengths_ang": {"H": [0.98], "V": [1.76]}, "hydrogen_bonds": ["accepted from O, 2.04 Å from the H", "donated to O, 1.87 Å from the H"], "height_over_the_clean_face's_outermost_heavy_atom_ang": 1.2, "binding_energy_eV": {"r²SCAN": 537.8, "HSE06": 537.83, "PBEsol": 537.77}, "shifts": [{"from": "the substrate's own line", "eV": {"r²SCAN": -0.18, "HSE06": -0.12, "PBEsol": -0.17}, "initial-state_part_in_r²SCAN_eV": 0.53, "final-state_part_in_r²SCAN_eV": -0.71}, {"from": "free H2O's O bonded to 2 H", "eV": {"r²SCAN": -2.1, "HSE06": -2.07, "PBEsol": -2.13}, "initial-state_part_in_r²SCAN_eV": 1.12, "final-state_part_in_r²SCAN_eV": -3.22}], "in_r²SCAN": {"bader_charge_without_and_with_the_hole_e": [-1.13, -0.75], "species'_gain_of_bader_electrons_with_the_hole": 0.21, "correction_for_the_hole's_images_already_included_eV": 2.2}}, {"line": "O 1s", "atom": "O4", "which_is": "O in ClHO2V, bonded to V", "atoms_like_it_with_itself": 1, "bond_lengths_ang": {"V": [1.57]}, "height_over_the_clean_face's_outermost_heavy_atom_ang": 1.9, "binding_energy_eV": {"r²SCAN": 537.17, "HSE06": 537.33, "PBEsol": 537.2}, "shifts": [{"from": "the substrate's own line", "eV": {"r²SCAN": -0.8, "HSE06": -0.62, "PBEsol": -0.74}, "initial-state_part_in_r²SCAN_eV": 0.5, "final-state_part_in_r²SCAN_eV": -1.3}, {"from": "free VOCl3's O bonded to V", "eV": {"r²SCAN": -1.29, "HSE06": -1.26, "PBEsol": -1.31}, "initial-state_part_in_r²SCAN_eV": -0.72, "final-state_part_in_r²SCAN_eV": -0.57}], "in_r²SCAN": {"bader_charge_without_and_with_the_hole_e": [-0.73, -0.46], "species'_gain_of_bader_electrons_with_the_hole": 0.27, "correction_for_the_hole's_images_already_included_eV": 2.22}}, {"line": "O 1s", "atom": "O5", "which_is": "surface O bonded to Si, and to V of the species", "atoms_like_it_with_itself": 1, "bond_lengths_ang": {"Si": [1.63], "species V": [1.75]}, "height_over_the_clean_face's_outermost_heavy_atom_ang": 0.1, "binding_energy_eV": {"r²SCAN": 537.58, "HSE06": 537.59, "PBEsol": 537.59}, "shifts": [{"from": "the substrate's own line", "eV": {"r²SCAN": -0.39, "HSE06": -0.37, "PBEsol": -0.35}, "initial-state_part_in_r²SCAN_eV": 0.4, "final-state_part_in_r²SCAN_eV": -0.79}], "in_r²SCAN": {"bader_charge_without_and_with_the_hole_e": [-1.31, -0.79], "correction_for_the_hole's_images_already_included_eV": 2.14}}], "agreement_of_the_functionals": {"shifts_whose_sign_they_agree_on": 7, "shifts_whose_sign_they_disagree_on": 0, "their_mean_span": "0.10 eV, or 10% of the shifts' mean size"}, "clean_face's_top_atoms'_binding_energies_in_r²SCAN_eV": ["O bonded to H and Si, 0.3 Å deep: 538.52", "O bonded to 2 Si, 1.3 Å deep: 538.13", "O bonded to 2 Si, 1.9 Å deep: 538.04", "O bonded to 2 Si, 2.9 Å deep: 537.98"], "structure": {"about": "In Å, with z along the outward normal. The atoms with lines are numbered, and the rest of the species and the slab's nearest atoms follow.", "cell_ang": [[12.857, 0.0, 0.0], [-2.052, 12.692, 0.0], [0.0, 0.0, 22.0]], "atoms": ["V1 0.00 0.00 0.00", "Cl2 1.38 -0.29 1.63", "O3 -0.91 -1.47 -0.33", "O4 -1.07 1.10 0.36", "O5 0.87 0.42 -1.45", "H -0.37 -2.16 -0.79", "Si 0.95 1.14 -2.91", "O 0.90 -3.15 -1.75", "H -2.54 -0.53 -1.13", "H 1.80 -3.04 -1.41", "O 2.19 2.17 -2.85", "O 1.14 -0.01 -4.04", "O -0.43 1.91 -3.23", "H -2.62 2.86 -1.10", "O -2.90 0.04 -1.83", "O -2.10 -1.97 -3.38", "Si 0.78 -3.75 -3.27", "O -0.75 -4.15 -3.56", "O 3.31 -1.22 -3.27", "Si 2.13 -1.25 -4.37"]}, "run_times": ["the ground state of a slab in VASP, in PBEsol and then r²SCAN and then HSE06, with its answer to a field (116 atoms): 3,901 s on 16 vCPUs (AMD EPYC).", "a core hole of a slab in VASP, in PBEsol and then r²SCAN and then HSE06, 5 runs (116 atoms): 811 to 1,478 s each on 16 vCPUs (AMD EPYC).", "a core hole of a slab in VASP, in r²SCAN and then HSE06 (116 atoms): 1,207 s on 16 vCPUs (AMD EPYC)."]}